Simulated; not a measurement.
{"formula": "NbV2Ga", "space_group": "P4/mmm", "property": "magnetic ground state among collinear orders", "method": {"name": "r²SCAN", "program": "dft", "known_error": "On metals of V to Ni other than oxides and halides in our tests, it told rightly whether a magnet has a net moment or is an antiferromagnet in 82 of 96, made strong magnets' net moments 14% too large on average, and gave moments to 13 of 22 that have no magnetic order. Its competing phases and elements may have used any of our builds. Put on one zero, their energies agreed within 0.13 meV per atom in nine of ten, but about one magnetic run in fifty ended in another state."}, "notes": ["The moments are spins alone, and a site's is that within a sphere whose radius is about 0.4 of its atom's shortest bond.", "Plain r²SCAN's moments in the antiferromagnetic metals that we tested were about right where the measured ones are large, but 1 to 2 μB too high where those are about 2 μB or less. Plain r²SCAN also gives moments, small or large, to many metals that have no magnetic order.", "r²SCAN's large moments on V made several metals' volumes over 5% too large in our tests."], "caution": "Some of these results are doubtful; see the notes after them.", "values": {"magnetic_order": "antiferromagnetic", "kind_of_order_is_decided_in_this_method": true, "net_moment_μB_per_formula_unit": 0.0, "site_moments_μB": {"V": [1.82, -1.82]}, "list_of_orders": [{"order": "the ground state's order (spins opposed in all of the V–V pairs at 3.01 Å and all at 3.35 Å)", "energy_meV_per_magnetic_atom": -136}, {"order": "spins opposed in none of the V–V pairs at 3.01 Å and all at 3.35 Å (0.4 μB on V)", "energy_meV_per_magnetic_atom": -3.8}, {"order": "spins opposed in half of the V–V pairs at 3.01 Å and all at 3.35 Å (0.4 μB on V)", "energy_meV_per_magnetic_atom": -1.9}, {"order": "no moments", "energy_meV_per_magnetic_atom": 0}]}, "structure": {"cell": {"a": 4.257, "c": 3.351}, "sites": [["Nb", "1a", 0, 0, 0], ["V", "2e", 0, 0.5, 0.5], ["Ga", "1c", 0.5, 0.5, 0]], "relaxed_in": "r²SCAN", "starting_structure": "a calculated one from the Alexandria database"}, "ground_state": {"method": "r²SCAN", "program": "dft", "energy_above_hull_meV_per_atom": 30}, "notes_on_the_results": {"notes": ["By their coarse meshes of k-points, the list's energies can be several meV off.", "Spins are opposed in all of the V–V pairs at 3.01 Å and in all at 3.35 Å.", "This is the lowest state found from 14 collinear starts. The list's distances and energies, per V, are from rougher runs with fewer k-points, on one structure close to the final one. With the two compared states relaxed and with the full k-points, this state lies 107 meV per V below the state without moments."]}}